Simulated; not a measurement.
{"material": "amorphous SnO₂", "defect": "interstitial Cl", "method": "These results are calculated by density functional theory, in the hybrid HSE06 unless a key names another functional. The film is modelled by 6 periodic cells, with no surface, which were chosen from 8 for a low energy and a wide gap. First the learned potential PET-MAD-S 1.6 quenched them from the melt at about 60 K/ps, with springs to keep hot anions from pairing. r²SCAN then aged each by keeping whichever of over 100 local disturbances lowered it, and r²SCAN+rVV10 relaxed it to zero stress. Plain r²SCAN then relaxed its atoms once more. Each site is a random hollow of a cell. The film only relaxes about the defect, and isn't melted or annealed with it, so an impurity that was there during growth may be bonded otherwise. The search can move the defect by a bond or more, and to another place at each charge. Our plane-wave PAW DFT code relaxed each charge at fixed volume and spin, first in r²SCAN (500 eV) from distorted starts and from the neighbouring charges' structures, and then in HSE06 (450 eV) from the best of those, at the k-point (¼, ¼, ¼), with Γ too for the band edges. Spin–orbit coupling and zero-point motion are left out. Charged cells have Kumagai and Oba's correction, and vertical levels that of Gake et al., both in our own code, with the film's dielectric constants from perturbation theory in r²SCAN, at Γ in one to three of its cells. A carrier that is trapped away from the defect gets a point charge of its own, even in a neutral cell. Where such a neutral has one pair and no spin, the defect's point charge is shifted by the dipole of the ions' moves. With a distant carrier the correction is rough, and can be off by more than the error stated below.", "known_error": "In our tests, mostly on vacancies, H and main-group guests in oxides and nitrides, a site's thermodynamic level in HSE06 moved by 0.05 eV in VASP at the same structures (root mean square), by 0.2 in a cell four times as large, and by 0.2 with 60% more starts, which moved a mean of six sites by 0.1. Most hardly moved, and a few by 1 eV or more. Those starts moved HSE06's vertical levels by 0.4 eV, and formation energies in both HSE06 and r²SCAN by 0.2, apart from two sites in Si₃N₄. Where we compared them, HSE06's gaps of such cells lay from about 1.5 eV under measured ones (SiO₂ and AlN) to about 1 over (Nb₂O₅), so whether a level near an edge is in a real film's gap isn't settled.", "check_against_measurements": "In HSE06, eleven vertical levels in amorphous oxides were 0.9 eV from measured absorption, photoemission and detrapping energies (root mean square), which misses our bar of 0.6, though an absorption also has the attraction that these leave out. The error in a change was 1.2 eV, against 2.1 for predicting none. HSE06's thermodynamic levels in two silicate glasses failed against redox potentials in melts: under 80% of pairs were in order, and changes were worse than predicting none. A melt compensates each charge and these cells don't, and the errors follow the defect's charge, by about 1 eV for each unit.", "definitions": "A level is the Fermi level at which two relaxed charges are equal in energy, whatever barrier lies between them. A vertical level keeps the atoms of its first charge, and has no attraction between electron and hole. Each method's edges are its own highest filled and lowest empty levels of the same cell with nothing added. They can be tail states, and they and the film's own traps can lie on the miscoordinated atoms that a fast quench leaves. U is the level at which a charge gains an electron less that at which it loses one. It is given only at sites where every carrier is on or beside the defect, so its mean needn't be the difference of the mean levels. A carrier counts as spread if under about half of it lies in a sphere of 15 atoms' volume. So small a cell can't hold a shallow, hydrogen-like state. A state with no unpaired electron is spin-restricted. Some vertical levels' final states were also tried with two unpaired electrons, of parallel or opposed spins, and the lowest that is on or beside the defect counts. Each method has its own state of each charge, which is the lowest that it found before any correction, except that one with a spread carrier has to be 0.7 eV lower to count, and one with a carrier trapped elsewhere 0.5 eV. Charges that weren't tried can be lower, as the film itself can trap further carriers. A bond is any contact within 0.45 Å of the covalent radii's sum that no third atom bridges at over 80°. But two cations, or two anions, that have two N or O neighbours in common count as bonded only if they share a filled orbital near the gap. Formation energies have the Fermi level at the method's own valence edge, and exchange atoms with Cl₂ molecules. They leave out what the glass itself gained, where undoing the defect shows a gain.", "charges_tried": ["+1", "0", "−1"], "sites": 6, "levels": [{"charges": "+1/0", "above_valence_edge_in_hse06_ev": {"mean": 2.41, "standard_deviation": 0.3, "sites": 6}, "below_conduction_edge_in_hse06_ev": {"mean": -0.1, "standard_deviation": 0.24, "sites": 6}, "above_valence_edge_by_site_in_hse06_ev": [2.9, 2.3, 2.4, 2.07, 2.17, 2.61], "above_valence_edge_in_r2scan_ev": {"mean": 1.4, "standard_deviation": 0.3, "sites": 6}, "notes_on_hse06": ["At 4 of the 6 sites it lies above the conduction edge, so charge 0 is at best metastable."]}, {"charges": "0/−1", "above_valence_edge_in_hse06_ev": {"mean": 1.73, "standard_deviation": 0.29, "sites": 6}, "below_conduction_edge_in_hse06_ev": {"mean": 0.58, "standard_deviation": 0.23, "sites": 6}, "above_valence_edge_by_site_in_hse06_ev": [2.2, 1.58, 1.95, 1.49, 1.63, 1.51], "above_valence_edge_in_r2scan_ev": {"mean": 0.97, "standard_deviation": 0.27, "sites": 6}, "notes_on_hse06": ["At 1 of the 6 sites neither charge is the lowest anywhere in the gap."]}, {"charges": "+1/−1", "above_valence_edge_in_hse06_ev": {"mean": 2.07, "standard_deviation": 0.27, "sites": 6}, "below_conduction_edge_in_hse06_ev": {"mean": 0.24, "standard_deviation": 0.2, "sites": 6}, "above_valence_edge_by_site_in_hse06_ev": [2.55, 1.94, 2.18, 1.78, 1.9, 2.06], "above_valence_edge_in_r2scan_ev": {"mean": 1.19, "standard_deviation": 0.27, "sites": 6}, "notes_on_hse06": ["At 1 of the 6 sites it lies above the conduction edge, so charge −1 is at best metastable."]}], "vertical_levels": [{"from_charge": "0", "to_charge": "+1", "above_valence_edge_in_hse06_ev": {"mean": 0.04, "standard_deviation": 0.21, "sites": 4}, "below_conduction_edge_in_hse06_ev": {"mean": 2.33, "standard_deviation": 0.17, "sites": 4}, "above_valence_edge_by_site_in_hse06_ev": [0.19, null, -0.04, null, -0.22, 0.23], "notes_on_hse06": ["At 2 of the 6 sites there is no value, as a carrier lay away from the defect, the orbital nearest the gap wasn't the defect's, the changed state wasn't found on it, or a calculation failed. Any mean leaves such sites out.", "At 2 of the 6 sites it lies within the valence band."]}, {"from_charge": "0", "to_charge": "−1", "above_valence_edge_in_hse06_ev": {"mean": 3.15, "standard_deviation": 0.11, "sites": 3}, "below_conduction_edge_in_hse06_ev": {"mean": -0.93, "standard_deviation": 0.05, "sites": 3}, "above_valence_edge_by_site_in_hse06_ev": [null, 3.07, null, 3.11, 3.28, null], "notes_on_hse06": ["At 3 of the 6 sites there is no value, as a carrier lay away from the defect, the orbital nearest the gap wasn't the defect's, the changed state wasn't found on it, or a calculation failed. Any mean leaves such sites out.", "At 3 of the 6 sites it lies within the conduction band."]}, {"from_charge": "−1", "to_charge": "0", "above_valence_edge_in_hse06_ev": {"mean": 0.35, "standard_deviation": 0.22, "sites": 6}, "below_conduction_edge_in_hse06_ev": {"mean": 1.96, "standard_deviation": 0.17, "sites": 6}, "above_valence_edge_by_site_in_hse06_ev": [0.7, 0.33, 0.49, 0.11, 0.23, 0.22]}], "u_by_charge_in_hse06_ev": {"0": {"mean": -0.68, "standard_deviation": 0.23, "sites": 6}}, "states_in_hse06": [{"charge": "+1", "sites_by_where_its_carriers_lie": {"on or beside the defect": 6}, "sites_where_it_is_the_lowest_of_the_charges_tried_somewhere_in_the_gap": 6, "sites_by_unpaired_electrons": {"0": 6}, "sites_with_a_new_bond_between_anions": {"Cl–O": 6}, "bonds_of_the_added_Cl": {"O": {"mean_number": 1.2, "mean_length_angstrom": 1.75}, "Sn": {"mean_number": 0.8, "mean_length_angstrom": 2.68}}, "formation_energy_in_hse06_ev": {"mean": 0.04, "standard_deviation": 0.73, "sites": 6}, "formation_energy_in_r2scan_ev": {"mean": 0.7, "standard_deviation": 0.75, "sites": 6}}, {"charge": "0", "sites_by_where_its_carriers_lie": {"on or beside the defect": 6}, "sites_where_it_is_the_lowest_of_the_charges_tried_somewhere_in_the_gap": 0, "sites_by_unpaired_electrons": {"1": 6}, "sites_by_element_with_most_spin": {"O": 4, "Cl": 2}, "spin_on_the_added_Cl_where_the_state_has_unpaired_electrons": {"mean": 0.38, "standard_deviation": 0.11, "sites": 6}, "bonds_of_the_added_Cl": {"Sn": {"mean_number": 1.2, "mean_length_angstrom": 2.56}}, "formation_energy_in_hse06_ev": {"mean": 2.45, "standard_deviation": 0.8, "sites": 6}, "formation_energy_in_r2scan_ev": {"mean": 2.1, "standard_deviation": 0.83, "sites": 6}}, {"charge": "−1", "sites_where_it_is_the_lowest_of_the_charges_tried_somewhere_in_the_gap": 5, "sites_by_unpaired_electrons": {"0": 6}, "bonds_of_the_added_Cl": {"Sn": {"mean_number": 2.0, "mean_length_angstrom": 2.58}}, "formation_energy_in_hse06_ev": {"mean": 4.18, "standard_deviation": 0.92, "sites": 6}, "formation_energy_in_r2scan_ev": {"mean": 3.07, "standard_deviation": 0.95, "sites": 6}}], "film": {"cells": 6, "atoms_in_a_cell": {"O": 70, "Sn": 35}, "atoms_of_all_its_cells_by_number_of_bonds_in_r2scan": {"O": {"2": 32, "3": 369, "4": 19}, "Sn": {"5": 31, "6": 161, "7": 18}}, "density_in_r2scan_rvv10_g_per_cm3": 6.65, "static_dielectric_constant_in_r2scan": 14.85, "electronic_dielectric_constant_in_r2scan": 4.44, "gap_in_hse06_ev": 2.31, "gap_in_r2scan_ev": 1.22, "cells_found_to_trap_one_hole_stably_with_nothing_added_in_hse06": "6 of 6", "level_of_that_hole_above_valence_edge_in_hse06_ev": {"mean": 0.95, "standard_deviation": 0.16, "sites": 6}, "cells_found_to_trap_one_electron_stably_with_nothing_added_in_hse06": "0 of 6"}, "run_times": ["a batch of r²SCAN relaxations in our DFT code, 83 runs (105 to 106 atoms): 14 to 1,015 s each on 16 vCPUs (AMD EPYC, Intel Xeon).", "a batch of r²SCAN single points in our DFT code, 6 runs (105 atoms): 9 to 14 s each on 16 vCPUs (AMD EPYC).", "a batch of HSE06 relaxations in our DFT code, 32 runs (2 to 106 atoms): 10 to 472 s each on 16 vCPUs (AMD EPYC).", "a batch of HSE06 single points in our DFT code, 12 runs (105 to 106 atoms): 34 to 589 s each on 16 vCPUs (AMD EPYC).", "a further HSE06 single point in our DFT code, 2 runs (106 atoms): 392 to 1,046 s each on 8 vCPUs (Intel Xeon).", "a further HSE06 single point in our DFT code, with no result (106 atoms): 3 s on 8 vCPUs (Intel Xeon).", "a further HSE06 single point in our DFT code (106 atoms): 233 s on 16 vCPUs (Intel Xeon)."]}